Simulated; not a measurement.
{"material": "amorphous Si₆₆B₃₄ oxynitride with 13% N", "nominal_atomic_percent": {"B": 12.51, "N": 8.22, "O": 54.99, "Si": 24.28}, "how_its_cells_were_made": "The learned potential PET-MAD-S 1.6 cooled 6 melts of about 100 atoms (starting temperature 4100 to 4500 K) at 110 to 120 K/ps, with its pressure corrected to DFT's, to 45% of their starting temperature, and then to 300 K in a few ps. VASP, in r²SCAN+rVV10 without spin, then relaxed each glass's atoms and volume at 0 K. Springs kept the hot anions from pairing. So fast a quench leaves more disorder than a real glass has, and the composition may really crystallise or unmix.", "cell": "Number 1 of 6. One cell's values scatter about the glass's.", "atoms_in_the_cell": {"B": 12, "N": 8, "O": 54, "Si": 24}, "structure": {"method": "A learned potential's quench, last relaxed in r²SCAN+rVV10 by our DFT code.", "cubic_cell_side_angstrom": 11.06, "positions_angstrom": {"B": [[10.44, 0.82, 1.69], [10.8, 8.17, 9.99], [0.86, 5.27, 4.73], [8.25, 8.25, 7.66], [6.74, 1.04, 4.41], [4.53, 5.34, 6.61], [9.5, 6.5, 9.03], [4.23, 2.69, 6.53], [7.31, 1.49, 10.31], [2.59, 5.86, 2.96], [10.87, 9.74, 8.14], [0.24, 1.39, 3.97]], "N": [[8.37, 5.81, 5.14], [4.3, 1.65, 7.56], [8.76, 0.98, 6.99], [6.85, 1.79, 3.17], [8.39, 0.66, 9.8], [4.03, 6.21, 2.75], [10.83, 10.04, 6.74], [10.9, 0.21, 0.47]], "O": [[9.13, 3.12, 5.24], [8.38, 9.44, 8.32], [1.58, 7.98, 6.32], [3.8, 2.37, 5.25], [3.29, 10.15, 8.16], [1.31, 2.1, 4.47], [8.42, 4.11, 2.97], [5.4, 6.43, 0.41], [6.73, 1.75, 5.58], [4.56, 8.68, 9.93], [1.94, 1.26, 8.71], [4.67, 0.32, 9.91], [10.67, 2.16, 9.65], [1.08, 4.99, 10.6], [8.22, 8.48, 3.84], [9.9, 7.17, 10.17], [2.89, 6.91, 10.85], [3.47, 6.17, 6.64], [2.09, 5.58, 4.19], [4.43, 3.99, 6.84], [5.94, 4.22, 1.95], [2.97, 0.18, 3.71], [7.25, 10.32, 2.08], [4.27, 8.56, 1.39], [10.69, 10.79, 8.97], [0.01, 8.51, 8.66], [6.41, 0.03, 8.0], [3.14, 8.57, 3.73], [6.74, 10.72, 4.51], [7.44, 3.8, 6.93], [0.9, 9.64, 4.38], [10.36, 0.78, 4.74], [9.13, 1.11, 1.87], [0.14, 1.82, 6.99], [0.33, 8.71, 11.06], [1.61, 9.82, 1.95], [0.29, 1.2, 2.62], [1.55, 6.31, 8.4], [6.98, 1.55, 0.55], [10.81, 4.85, 4.04], [8.54, 7.01, 8.2], [0.84, 5.46, 6.08], [7.89, 8.26, 6.34], [1.71, 5.82, 1.92], [2.34, 0.4, 6.17], [2.41, 10.22, 10.62], [3.58, 4.55, 0.68], [6.34, 4.17, 4.54], [5.75, 8.44, 3.48], [1.19, 3.75, 8.32], [10.15, 5.34, 8.75], [5.79, 5.88, 6.42], [6.46, 2.15, 9.42], [10.27, 7.76, 5.24]], "Si": [[10.08, 0.7, 10.1], [8.0, 11.04, 8.21], [2.29, 5.54, 0.43], [4.35, 7.91, 2.88], [6.99, 4.96, 5.83], [8.04, 2.42, 6.26], [2.95, 0.58, 7.64], [1.09, 10.06, 0.46], [0.36, 8.83, 5.66], [5.43, 1.12, 8.71], [0.69, 5.1, 9.03], [2.19, 9.83, 3.43], [3.73, 10.06, 9.72], [4.32, 7.63, 0.07], [1.9, 6.48, 6.83], [2.65, 1.29, 4.85], [8.67, 7.53, 5.11], [6.99, 9.48, 3.47], [7.54, 0.86, 1.9], [9.25, 4.5, 4.34], [6.87, 3.56, 3.13], [4.83, 5.29, 1.47], [10.33, 0.61, 6.37], [0.69, 2.24, 8.44]]}}, "density": {"method": "The volume that VASP's r²SCAN+rVV10 gave after the learned potential's quench.", "known_error": "It was 4% from the measured density (root mean square) in 45 oxide glasses and dense films.", "g_per_cm3": 2.18}, "thermal_conductivity": {"method": "Calculated by the harmonic theory of Allen and Feldman, in r²SCAN+rVV10 without spin, by our plane-wave PAW DFT code. That relaxed the cell's atoms again at its volume, to 0.003 eV/Å, and found its force constants by perturbation theory, at 500 eV and Γ. They were interpolated to 4×4×4 wavevectors, with the long-ranged forces of the Born charges. A mode's diffusivity sums its couplings to the others by the heat flux, and we gave that sum's delta function a Gaussian's standard deviation of 1.8 meV, which is four spacings of the lower half of the modes. The modes have Bose–Einstein statistics, and the structure is frozen at every temperature. Anharmonicity, the long free paths of sound waves, any electrons' heat and a film's interfaces are left out.", "known_error": "It usually reads low, and it failed its check on films. For about 55 bulk oxide glasses at room temperature, it gave a median 0.8 of the measured value, and 0.65 to 1.1 for eight in ten. About a quarter of those were measured as diffusivities, which we multiplied by our own heat capacities. For 19 oxide and nitride films the median was 0.8 too, but that range was 0.5 to 1.6, and it predicted the changes between one laboratory's films no better than assuming none. In–Zn and In–Ga–Zn oxides read 0.45 to 0.75, and no oxide of Hf or Zr could be checked. Other temperatures are nearly unchecked, and the cold values can be much lower still, as Si₃N₄'s was at 100 K.", "at_300_k_w_per_m_k": 0.789, "along_x_y_and_z_at_300_k_w_per_m_k": [0.785, 0.758, 0.825], "by_temperature_w_per_m_k": {"100 K": 0.351, "150 K": 0.511, "200 K": 0.63, "250 K": 0.72, "300 K": 0.789, "400 K": 0.889, "500 K": 0.954, "600 K": 0.997}}, "dielectric_response": {"method": "Perturbation theory in r²SCAN+rVV10 by our DFT code, on a shifted 2×2×2 mesh, with the ions' part from the harmonic modes at Γ. One soft mode can dominate that part in a cell.", "known_error": "These weren't themselves checked against measurements. In 356 oxide cells both constants were a median 2% above those of a method in VASP, whose static constant erred by about 25% against measured oxides. That one was 1.6 to 1.8 times too high for five of nine films with much La or Zr, and only 0.4 to 0.6 of the four highest measured constants, those of Nb₂O₅, SrTa₂O₆, LaLuO₃ and a bismuth borate.", "electronic_dielectric_constant": 2.29, "static_dielectric_constant": 3.94, "mean_born_charges_e": {"B": 2.2, "N": -1.94, "O": -1.6, "Si": 3.15}}, "run_times": ["r²SCAN+rVV10 relaxation, perturbation theory with a field and Allen–Feldman sums in our DFT code (98 atoms): 335 s on 16 vCPUs (AMD EPYC)."]}